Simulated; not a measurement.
{"formula": "Pd8Cu2Bi", "space_group": "C2/m", "property": "Bader charges", "method": {"name": "r²SCAN, with Bader's analysis of the density", "program": "our DFT code", "known_error": "In our tests on over 100 crystals, our DFT code's and VASP's mean charges of an element differed by 0.01 e in the median, and by about 0.3 e at most, in perchlorates, where our DFT code's match a calculation with all the electrons."}, "notes": ["A Bader charge is not an oxidation state: in a salt it's usually smaller, and in an alloy it also counts how the atoms share the space.", "Our own script averages the atoms' charges, and gives any maximum of the density on a bond between two like atoms of a non-metal or metalloid to those atoms.", "Electrons between the atoms, as in an electride, count as an atom's unless the density has a maximum there.", "The values leave out spin–orbit coupling."], "values": {"mean_charges_e": {"Pd": -0.16, "Cu": 0.27, "Bi": 0.72}, "mean_basin_volumes_Å3": {"Pd": 15.7, "Cu": 11.5, "Bi": 17.8}}, "structure": {"cell": {"a": 13.946, "b": 4.028, "c": 6.159, "beta": 105.71}, "sites": [["Pd", "4i", 0.0994, 0, 0.468], ["Pd", "4i", 0.1842, 0, 0.9201], ["Pd", "4i", 0.3521, 0, 0.7915], ["Pd", "4i", 0.4519, 0, 0.2749], ["Cu", "4i", 0.2736, 0, 0.3596], ["Bi", "2a", 0, 0, 0]], "relaxed_in": "r²SCAN", "starting_structure": "a calculated one from the Alexandria database"}, "ground_state": {"method": "r²SCAN", "program": "our DFT code", "energy_above_hull_meV_per_atom": 22, "magnetic_order": "none"}, "run_times": {"this_property": ["Our DFT code, r²SCAN single point with Bader charges (11 atoms, 576 k-points): 25 s on 16 vCPUs (AMD EPYC)."]}}